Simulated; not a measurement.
{"formula": "BaNd2NiO5", "space_group": "Immm", "property": "surface energy and band edges", "of": {"face": "(0 1 1)", "termination": "half a plane of Ba, with O at 0.61 Å beneath it as cut"}, "method": {"name": "r²SCAN+U (U = 2.4 eV on Ni) on a slab, with HSE06 for the band edges that are marked so", "program": "our DFT code", "known_error": "Magnets with a gap are untested, and on ten faces of other crystals ionisation energies were on average 0.8 eV too low in r²SCAN and 0.4 eV off in HSE06, and up to 1.7 and 1.1 too low. No slab in those tests had a U."}, "notes": ["The slab was started in the crystal's magnetic order, and no other was tried at the face.", "The band edges are the crystal's own, and leave out the face's states in the gap.", "The moments are sizes, for each element's outermost atoms, however deep those lie. Each is within a sphere whose radius is about 0.4 of its atom's shortest bond, so a change in that bond at the face changes the value by that alone.", "The cut leaves half of one plane on each side, and a face that ends in a whole plane can have very different values.", "The cut breaks 19.8 Ba–O (2.97 to 2.98 Å) and 7.9 Nd–O (2.37 Å) bonds per nm², for the two new faces together.", "With a U, the d or f electrons at a face may have several states, and no other was sought.", "The band edges leave out the 4f levels of Nd, which may really lie in the gap and set the ionisation energy or the affinity.", "The slab is bare and stoichiometric. A learned potential (PET-OMat) chose its cut and starting positions, from which r²SCAN+U relaxed it, with its middle held. A reconstruction may have been missed.", "The remaining notes are on the crystal's structure and ground state.", "Nd is calculated as trivalent, with its 4f electrons held in the core, so their moment and levels are left out. Its PAW file is pslibrary's, regenerated with an added f projector that was set by agreement with VASP.", "In our tests on oxides of divalent Mn or Ni, the gap in r²SCAN with a U was mostly too narrow, by up to 1.8 eV.", "r²SCAN+U can choose the wrong magnetic order, or give one to a crystal that really has none."], "caution": "Some of these results are doubtful; see the notes after them.", "values": {"surface_energy_J_per_m2": 1.05, "ionisation_energy_eV": 3.11, "electron_affinity_eV": 0.5, "ionisation_energy_hse06_eV": 3.66, "electron_affinity_hse06_eV": 0.14, "gap_at_face_eV": 2.33, "empty_surface_states_below_conduction_bottom_eV": 0.27, "tensile_surface_stress_averaged_over_directions_N_per_m": 0.7, "outer_atoms_move_out_from_slab_middle_A": {"Ba": -0.34}, "moment_within_spheres_of_topmost_atoms_μB": {"Ni": 1.6}, "their_moment_within_spheres_in_the_crystal_μB": {"Ni": 1.62}}, "structure": {"cell": {"a": 3.837, "b": 5.942, "c": 11.739}, "sites": [["Ba", "2a", 0, 0, 0], ["Nd", "4j", 0.5, 0, 0.2975], ["Ni", "2c", 0.5, 0.5, 0], ["O", "2d", 0.5, 0, 0.5], ["O", "8l", 0, 0.2415, 0.3558]], "relaxed_in": "r²SCAN+U (U = 2.4 eV on Ni)", "starting_structure": "a measured one from the Crystallography Open Database", "slab": {"atoms": 54, "thickness_A": 15.9, "surface_cell": {"a": 6.85, "b": 7.67, "gamma": 106.3}}}, "ground_state": {"method": "r²SCAN+U", "program": "our DFT code", "energy_above_hull_meV_per_atom": 0, "magnetic_order_without_4f_moments": "antiferromagnetic"}, "notes_on_the_results": {"notes": ["The lowest of the face's empty states lies only 0.77 eV under the vacuum level, and so may reach well outside the face.", "The surface stress isn't converged with thickness: a thinner slab gives 0.4 N/m."]}, "run_times": {"this_property": ["The learned potential PET-OMat, first guess at the structure, which DFT may not use (18 atoms): 14 s on 4 vCPUs (AMD EPYC).", "The learned potential PET-OMat, screening and relaxations of candidate slabs, 5 runs: from 9 s (at most 96 atoms) to 5.8 min (at most 96 atoms, 12 faces) on 16 vCPUs, summing to 12 min.", "Our DFT code, r²SCAN+U relaxation in a fixed cell, 6 runs (spin-polarised, cell with vacuum): from 95 s (36 atoms, 9 k-points, 7 steps) to 3.7 min (108 atoms, 6 k-points, 5 steps) on 16 vCPUs, summing to 16 min.", "Our DFT code, r²SCAN+U single point, 9 runs (spin-polarised, cell with vacuum): from 15 s (36 atoms, 4 k-points) to 3.2 min (108 atoms, 6 k-points) on 16 vCPUs, summing to 14 min.", "Our DFT code, r²SCAN+U single point, 3 runs (18 atoms, spin-polarised): from 41 s (45 k-points) to 48 s (52 k-points) on 4 vCPUs (Intel Xeon), summing to 2.3 min.", "Our DFT code, r²SCAN+U single point with band energies, 3 runs (spin-polarised, cell with vacuum): from 5.0 min (54 atoms, 9 k-points, bands at 20 k-points) to 10 min (108 atoms, 6 k-points, bands at 14 k-points) on 16 vCPUs (Intel Xeon), summing to 25 min.", "Our DFT code, r²SCAN+U single point with band energies (18 atoms, 3×3×3 k-mesh, bands at 1 k-point, spin-polarised): 22 s on 4 vCPUs (Intel Xeon).", "Our DFT code, HSE06 single point with band energies (18 atoms, 3×3×3 k-mesh, bands at 5 k-points, spin-polarised): 5.2 min on 16 vCPUs (Intel Xeon).", "Our DFT code, HSE06 single point (72 atoms, 4 k-points, spin-polarised, cell with vacuum): 2.9 h on 32 vCPUs (Intel Xeon).", "Our DFT code, HSE06 single point (36 atoms, 4 k-points, spin-polarised, cell with vacuum): 18 min on 16 vCPUs (AMD EPYC).", "Our DFT code, HSE06 single point, out of memory (108 atoms, 4 k-points, spin-polarised, cell with vacuum): 31 s on 16 vCPUs (Intel Xeon).", "Together these used 118 vCPU-hours.", "These runs were for 3 cuts of its faces together."]}}